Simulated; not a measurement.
{"series": "Sn on Mg's site in different crystals", "what_changes": "the host, in order of its band gap", "about": "These values are gathered from the members' own records, and the series may have further members that aren't given here. A pair of members is compared in the methods that have both. The methods disagree on it if two put it in opposite orders, each by more than any stated margin, and it's otherwise too close to tell if one is within that margin. Signs are counted likewise. A percentage is null where the mean size is within the margin. Agreement between methods doesn't show that they're right.", "quantities": [{"quantity": "the donor level, at which it stops being positive, in eV below the conduction-band bottom", "methods_and_checks": ["Each member is one guest atom in a supercell at one k-point, corrected for the cell's size, and usually by a larger cell in r²SCAN, which in narrow gaps has four. With VASP its structures were searched for in PBEsol and relaxed in r²SCAN, with rVV10 where that is named. The hybrids HSE06 and DD-RSH-CAM, in our DFT code, start mainly from those and from each other's, and r²SCAN's levels are set against HSE06's band edges, so the three aren't independent. Spin–orbit coupling is left out. Where an element has several sites, members may be on different ones. A value that isn't settled is left out, and the members' own records have further doubts. On 104 measured levels r²SCAN was 14% of the gap off on average, which passed our mark. It missed on 3d metals on a site and in Ge. On 105 measured levels HSE06 was 13% of the gap off on average, which passed our mark. It missed on 3d metals on a site, on interstitials and in Ge. On 98 measured levels DD-RSH-CAM was 16% of the gap off on average, which passed our mark. It missed on 3d metals on a site, on interstitials, in Ge, on single acceptors, on interstitial hydrogen and on 3d metals. The tests of the method as it's run here weren't blind: the calculation, and our rules for which values count, were refined after results on those cases had been seen, though nothing was fitted to them. In earlier blind tests against measurement, all three passed our mark on hydrogen and missed it on single donors, and r²SCAN passed it on 3d metals and missed it on single acceptors. A level in the gap is never negative, so the tally of signs says nothing here."], "members": [{"member": "MgZn7Se8 (F-43m)", "r²SCAN": 0.74, "HSE06": 0.73, "DD-RSH-CAM": 1.11}, {"member": "MgZn3Se4 (P-43m)", "r²SCAN": 0.9, "HSE06": 0.89, "DD-RSH-CAM": 1.21}, {"member": "Mg3CdTe4 (P-43m)", "r²SCAN+rVV10": 1.42, "HSE06": 1.47, "DD-RSH-CAM": 1.73}, {"member": "MgZnSe2 (P-4m2)", "r²SCAN+rVV10": 1.16, "HSE06": 1.14, "DD-RSH-CAM": 1.47}, {"member": "MgZnO2 (Pmc2_1)", "r²SCAN": 0.91, "HSE06": 0.86, "DD-RSH-CAM": 1.35}, {"member": "MgO (Fm-3m)", "note": "It is (+2/0) in each method.", "r²SCAN": 2.08, "HSE06": 2.07, "DD-RSH-CAM": 2.47}, {"member": "MgAl2O4 (Fd-3m)", "r²SCAN": 2.57, "HSE06": 2.64, "DD-RSH-CAM": 3.21}, {"member": "MgF2 (P4_2/mnm)", "note": "It is (+2/0) in DD-RSH-CAM.", "r²SCAN": 4.98, "HSE06": 4.96, "DD-RSH-CAM": 6.16}], "agreement": {"margin": 0.05, "all methods": {"on_each_member's_sign": {"agree": 8, "disagree": 0}, "on_each_pair's_order": {"agree": 27, "disagree": 0, "too_close_to_tell": 1}}, "DD-RSH-CAM against HSE06": {"on_each_member's_sign": {"agree": 8, "disagree": 0}, "on_each_pair's_order": {"agree": 27, "disagree": 0, "too_close_to_tell": 1}, "mean_difference": 0.494, "mean_absolute_difference_as_percent_of_the_mean_size": 26.8, "mean_absolute_difference_in_changes_between_members_as_percent_of_their_mean_size": 19.7}, "r²SCAN against HSE06": {"on_each_member's_sign": {"agree": 6, "disagree": 0}, "on_each_pair's_order": {"agree": 14, "disagree": 0, "too_close_to_tell": 1}, "mean_difference": 0.005, "mean_absolute_difference_as_percent_of_the_mean_size": 1.4, "mean_absolute_difference_in_changes_between_members_as_percent_of_their_mean_size": 2.3}, "r²SCAN+rVV10 against HSE06": {"on_each_member's_sign": {"agree": 2, "disagree": 0}, "on_each_pair's_order": {"agree": 1, "disagree": 0}, "mean_difference": -0.015, "mean_absolute_difference_as_percent_of_the_mean_size": 2.7, "mean_absolute_difference_in_changes_between_members_as_percent_of_their_mean_size": 21.2}}}, {"quantity": "the acceptor level, at which it turns negative, in eV above the valence-band top", "methods_and_checks": ["Each member is one guest atom in a supercell at one k-point, corrected for the cell's size, and usually by a larger cell in r²SCAN, which in narrow gaps has four. With VASP its structures were searched for in PBEsol and relaxed in r²SCAN, with rVV10 where that is named. The hybrids HSE06 and DD-RSH-CAM, in our DFT code, start mainly from those and from each other's, and r²SCAN's levels are set against HSE06's band edges, so the three aren't independent. Spin–orbit coupling is left out. Where an element has several sites, members may be on different ones. A value that isn't settled is left out, and the members' own records have further doubts. On 104 measured levels r²SCAN was 14% of the gap off on average, which passed our mark. It missed on 3d metals on a site and in Ge. On 105 measured levels HSE06 was 13% of the gap off on average, which passed our mark. It missed on 3d metals on a site, on interstitials and in Ge. On 98 measured levels DD-RSH-CAM was 16% of the gap off on average, which passed our mark. It missed on 3d metals on a site, on interstitials, in Ge, on single acceptors, on interstitial hydrogen and on 3d metals. The tests of the method as it's run here weren't blind: the calculation, and our rules for which values count, were refined after results on those cases had been seen, though nothing was fitted to them. In earlier blind tests against measurement, all three passed our mark on hydrogen and missed it on single donors, and r²SCAN passed it on 3d metals and missed it on single acceptors. A level in the gap is never negative, so the tally of signs says nothing here."], "members": [{"member": "MgZn7Se8 (F-43m)", "note": "None is counted, though there may be one, in each method."}, {"member": "MgZn3Se4 (P-43m)", "note": "None is counted, though there may be one, in each method."}, {"member": "Mg3CdTe4 (P-43m)", "note": "None was found in r²SCAN+rVV10 and HSE06.", "DD-RSH-CAM": 3.26}, {"member": "MgZnSe2 (P-4m2)", "note": "None is counted, though there may be one, in each method."}, {"member": "MgZnO2 (Pmc2_1)", "note": "None is counted, though there may be one, in each method."}, {"member": "MgO (Fm-3m)", "note": "None is counted, though there may be one, in each method."}, {"member": "MgAl2O4 (Fd-3m)", "note": "None is counted, though there may be one, in each method."}, {"member": "MgF2 (P4_2/mnm)", "r²SCAN": 9.04, "HSE06": 9.1, "DD-RSH-CAM": 12.18}]}, {"quantity": "formation energy from the elements at 0 K, with the Fermi level in mid-gap, in eV", "methods_and_checks": ["The guest comes from its element at 0 K, and any atom that it replaces returns to its own, so no compound limits their chemical potentials. The Fermi level is in the middle of HSE06's gap, and each method has its own lowest charge there. The elements have r²SCAN's structures and magnetic orders in each method, but for weak moments and moves worth under 0.05 eV, and any change that r²SCAN found in a larger supercell is added in each. Unless it's noted otherwise, the r²SCAN and rev-vdW-DF2 values are VASP's, shifted by our DFT code's difference from it on single points in r²SCAN. The HSE06 value comes from the same code and supercells as its levels, with no dispersion forces. The rev-vdW-DF2 value comes from single points in VASP on r²SCAN's structures and spins, at each charge within 0.5 eV of the lowest in r²SCAN. HSE06's and rev-vdW-DF2's formation energies haven't been checked against measurements."], "members": [{"member": "MgZn7Se8 (F-43m)", "note": "The charge in mid-gap is +2 in r²SCAN, +2 in HSE06, +1 in rev-vdW-DF2.", "r²SCAN": 3.12, "HSE06": 2.99, "rev-vdW-DF2": 2.85}, {"member": "MgZn3Se4 (P-43m)", "note": "The charge in mid-gap is +2 in r²SCAN, +2 in HSE06, +1 in rev-vdW-DF2.", "r²SCAN": 3.08, "HSE06": 2.95, "rev-vdW-DF2": 2.74}, {"member": "Mg3CdTe4 (P-43m)", "r²SCAN+rVV10": 2.58, "HSE06": 2.55, "rev-vdW-DF2": 2.22}, {"member": "MgZnSe2 (P-4m2)", "note": "The charge in mid-gap is +1 in r²SCAN+rVV10, +2 in HSE06, +1 in rev-vdW-DF2.", "r²SCAN+rVV10": 3.04, "HSE06": 3.04, "rev-vdW-DF2": 2.75}, {"member": "MgZnO2 (Pmc2_1)", "note": "The shift of VASP's values is 0.24 eV downwards.", "r²SCAN": 2.59, "HSE06": 2.58, "rev-vdW-DF2": 2.6}, {"member": "MgO (Fm-3m)", "r²SCAN": 4.73, "HSE06": 4.77, "rev-vdW-DF2": 4.83}, {"member": "MgAl2O4 (Fd-3m)", "r²SCAN": 5.19, "HSE06": 5.27, "rev-vdW-DF2": 5.2}, {"member": "MgF2 (P4_2/mnm)", "r²SCAN": 6.06, "HSE06": 6.06, "rev-vdW-DF2": 5.72}], "agreement": {"margin": 0.1, "all methods": {"on_each_member's_sign": {"agree": 8, "disagree": 0}, "on_each_pair's_order": {"agree": 24, "disagree": 0, "too_close_to_tell": 4}}, "rev-vdW-DF2 against HSE06": {"on_each_member's_sign": {"agree": 8, "disagree": 0}, "on_each_pair's_order": {"agree": 24, "disagree": 0, "too_close_to_tell": 4}, "mean_difference": -0.162, "mean_absolute_difference_as_percent_of_the_mean_size": 4.8, "mean_absolute_difference_in_changes_between_members_as_percent_of_their_mean_size": 12.1}, "r²SCAN against HSE06": {"on_each_member's_sign": {"agree": 6, "disagree": 0}, "on_each_pair's_order": {"agree": 14, "disagree": 0, "too_close_to_tell": 1}, "mean_difference": 0.025, "mean_absolute_difference_as_percent_of_the_mean_size": 1.6, "mean_absolute_difference_in_changes_between_members_as_percent_of_their_mean_size": 6.0}, "r²SCAN+rVV10 against HSE06": {"on_each_member's_sign": {"agree": 2, "disagree": 0}, "on_each_pair's_order": {"agree": 1, "disagree": 0}, "mean_difference": 0.015, "mean_absolute_difference_as_percent_of_the_mean_size": 0.5, "mean_absolute_difference_in_changes_between_members_as_percent_of_their_mean_size": 6.1}}}]}